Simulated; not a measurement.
{"formula": "NiFeO(PO4)", "space_group": "Pnma", "property": "lattice thermal conductivity", "of": {"temperature_K": 300}, "method": {"name": "the phonons' Boltzmann equation with three-phonon, four-phonon and isotope scattering but none by spins, and wave-like tunnelling between branches, on forces from r²SCAN+U", "program": "The DFT code, phono3py 4.13 and FourPhonon 1.3, with our own scripts for the force constants", "known_error": "In our test of r²SCAN near 300 K on 44 crystals that are bonded in three dimensions, it lay typically 13% above single crystals' measured values and 50% above polycrystals', and one in ten was off by a factor of 2. None of those was a metal or a magnet, or held hydrogen."}, "notes": ["The conductivity is a mean over directions, for the perfect lattice as it is at 0 K, whether or not that survives to this temperature.", "The force constants were fitted to the forces in 46 randomly displaced supercells, with Born charges found by perturbation theory with PBEsol+U, on the crystal as relaxed in that, with a U of 3.5 eV on Fe and 6.2 eV on Ni.", "The forces are those of the antiferromagnetic state that was calculated, at 0 K. Heat that the spins carry is left out, and so is their scattering of phonons. That scattering would lower the lattice's part, above all where the spins are disordered. In our test at 300 K, MnF₂, MnO and MnTe, and NiO and Fe₂O₃ with a U, came out at 0.7 to 1.4 times their measured conductivities, but Cr₂O₃ at 3.4 times.", "The strongest bonds set the cubic forces' share, which says little of a loosely held atom.", "The carriers' medians are weighted by the heat that each mode carries, and that of the free path needn't be the product of the other two. These medians follow whichever modes still carry the heat, so more scattering can raise them.", "Branches are counted from the lowest at each wavevector.", "The phonons' mesh has 175 wavevectors, and a listed mode's share of the heat is that of all its equivalent wavevectors together. The modes nearest Γ also stand for the longer waves that the mesh misses, so their shares, and those of the lowest frequencies, depend on the mesh.", "Tunnelling between branches is in the conductivity, and is left out of the shares of the heat and of the medians.", "The grains' walls are taken to scatter every phonon. The values by axis within one grain have the bulk crystal's tunnelling.", "An element's sites are numbered in the order in which the structure lists them.", "The heat capacity and the diffusivity too are the vibrations' alone.", "Wavevectors q are in the reciprocal axes of the conventional cell.", "The remaining notes are on the crystal's structure and ground state.", "In our tests on oxides, the gap in r²SCAN with a U missed measured ones by 0.5 eV on average, and was about as often too wide as too narrow.", "r²SCAN+U can choose the wrong magnetic order, or give one to a crystal that really has none."], "structure": {"cell": {"a": 7.203, "b": 6.402, "c": 7.507}, "sites": [["Ni", "4a", 0, 0, 0], ["Fe", "4c", 0.1426, 0.25, 0.2924], ["P", "4c", 0.3699, 0.25, 0.8567], ["O", "4c", 0.0421, 0.25, 0.5268], ["O", "4c", 0.1923, 0.25, 0.9725], ["O", "4c", 0.3976, 0.25, 0.3535], ["O", "8d", 0.1327, 0.5568, 0.235]], "relaxed_in": "r²SCAN+U (U = 2.4 eV on Ni and 2.5 eV on Fe)", "starting_structure": "a measured one from the Crystallography Open Database"}, "values": {"conductivity_W_per_m_K": 4.9, "conductivity_by_axis_W_per_m_K": {"a": 4.0, "b": 6.4, "c": 4.3}, "isotopically_pure_conductivity_W_per_m_K": 4.9, "conductivity_in_100_nm_grains_W_per_m_K": 3.5, "conductivity_by_axis_within_one_100_nm_grain_W_per_m_K": {"a": 3.0, "b": 4.4, "c": 3.1}, "frequency_below_which_heat_is_carried_in_100_nm_grains_cm-1": {"50%": 84, "90%": 233}, "percent_of_heat_by_the_lowest_three_branches_in_100_nm_grains": 65, "lattice_thermal_diffusivity_mm2_per_s": 1.9, "isochoric_heat_capacity_MJ_per_m3_K": 2.63, "heat_carriers": {"median_free_path_nm": 37, "median_speed_km_per_s": 3.4, "median_lifetime_ps": 8.8, "percent_of_heat_capacity_that_carries_half_the_heat": 0.53}, "frequency_below_which_heat_is_carried_cm-1": {"50%": 67, "90%": 199}, "percent_of_heat_by_frequency_cm-1": {"0 to 50": 27, "50 to 100": 49, "100 to 150": 10, "150 to 200": 4, "200 to 250": 4, "250 to 300": 1, "over 300": 5}, "percent_of_heat_by_branch": {"1": 26, "2": 27, "3": 23, "4": 2, "5": 2, "6": 1, "7 to 96": 19}, "modes_that_carry_the_most_heat": [{"branch": 3, "at": "q = (0, 1/7, 0)", "equivalent_wavevectors": 2, "frequency_cm-1": 63, "speed_km_per_s": 8.1, "lifetime_ps": 17, "percent_of_heat": 5.1}, {"branch": 3, "at": "q = (0, 1/7, 1/5)", "equivalent_wavevectors": 4, "frequency_cm-1": 87, "speed_km_per_s": 6.9, "lifetime_ps": 9.3, "percent_of_heat": 4.3}, {"branch": 2, "at": "q = (0, 1/7, 0)", "equivalent_wavevectors": 2, "frequency_cm-1": 32, "speed_km_per_s": 4.2, "lifetime_ps": 50, "percent_of_heat": 4.2}, {"branch": 2, "at": "q = (0, 0, 1/5)", "equivalent_wavevectors": 2, "frequency_cm-1": 38, "speed_km_per_s": 4.1, "lifetime_ps": 33, "percent_of_heat": 3.5}, {"branch": 1, "at": "q = (0, 1/7, 0)", "equivalent_wavevectors": 2, "frequency_cm-1": 28, "speed_km_per_s": 3.7, "lifetime_ps": 47, "percent_of_heat": 3.1}, {"branch": 3, "at": "q = (1/5, 0, 0)", "equivalent_wavevectors": 2, "frequency_cm-1": 64, "speed_km_per_s": 6.5, "lifetime_ps": 11, "percent_of_heat": 2.9}, {"branch": 3, "at": "q = (1/5, 1/7, 0)", "equivalent_wavevectors": 4, "frequency_cm-1": 84, "speed_km_per_s": 5.8, "lifetime_ps": 8.4, "percent_of_heat": 2.8}, {"branch": 3, "at": "q = (0, 0, 1/5)", "equivalent_wavevectors": 2, "frequency_cm-1": 57, "speed_km_per_s": 6.0, "lifetime_ps": 13, "percent_of_heat": 2.8}], "heat_capacity_weighted_anharmonic_linewidth_percent_of_frequency": 2.1, "cubic_forces_at_classical_thermal_displacements_percent_of_harmonic": 14, "four_phonon_percent_of_heat_carrying_phonons_scattering": 10, "tunnelling_percent_of_conductivity": 11}, "ground_state": {"method": "r²SCAN+U", "program": "dft", "energy_above_hull_meV_per_atom": 0, "magnetic_order": "antiferromagnetic"}, "notes_on_the_results": {"notes": ["The conductivity would be 12% higher without four-phonon scattering, and unchanged in the relaxation-time approximation.", "Our own correction for the longest sound waves, which phono3py's mesh samples poorly, gives 17% of the conductivity.", "Tunnelling isn't calculated again for the mean values without four-phonon scattering, with one isotope of each element and in grains, but is held at 0.52 W/(m K).", "By the fitted force constants, the lowest optical mode at Γ is 95 cm⁻¹, moving the atoms mostly along c, with 46% of its kinetic energy on Fe, 26% on O (13% on O4 and 10% on O1), 15% on Ni and 12% on P; and the lowest mode of the waves that double the cell, at q = (1/2, 0, 0), is 68 cm⁻¹, moving the atoms mostly along c, with 36% of its kinetic energy on Fe, 34% on O (16% on O4), 15% on P and 15% on Ni.", "A separate calculation of its harmonic spectrum, by frozen waves, found no imaginary mode at its own wavevectors."]}, "run_times": {"this_property": ["Drawing of randomly displaced supercells: 3 s on 4 vCPUs (Intel Xeon).", "r²SCAN+U single point, 50 runs (spin-polarised): from 23 s (96 atoms, 4 k-points) to 3.5 min (160 atoms, 4 k-points) on 16 vCPUs, summing to 57 min.", "PBEsol+U single point (32 atoms, 36 k-points, spin-polarised): 28 s on 4 vCPUs (AMD EPYC).", "PBEsol+U single point (32 atoms, 120 k-points, spin-polarised): 27 s on 16 vCPUs (AMD EPYC).", "PBEsol+U relaxation (32 atoms, 36 k-points, spin-polarised, 6 steps): 21 s on 16 vCPUs (AMD EPYC).", "PBEsol+U single point with band energies, 5 runs (32 atoms, 120 k-points, spin-polarised): from 25 s (bands at 6 k-points) to 36 s (bands at 77 k-points) on 16 vCPUs (AMD EPYC), summing to 2.5 min.", "PBEsol+U DFPT permittivity and Born charges with their ground state (32 atoms, 48 k-points, 192-point k-mesh for the field's response in a reduced basis, spin-polarised): 11 min on 16 vCPUs (AMD EPYC).", "phono3py and FourPhonon, phonon Boltzmann transport with three-phonon scattering and randomly sampled four-phonon processes, after a fit of force constants to given forces (32 atoms, 175 three-phonon q-points): 6.9 min on 16 vCPUs (AMD EPYC).", "Together these used 21 vCPU-hours."]}}